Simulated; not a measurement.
{"formula": "Fe3Am(BO3)4", "space_group": "C2", "property": "magnetic ordering temperature, exchange couplings and magnons", "method": {"name": "r²SCAN+U (U = 2.5 eV on Fe) fit to collinear orders' energies, with a classical Monte Carlo", "program": "The DFT code and UppASD 6.0.2", "known_error": "On oxides and fluorides with a U it was mostly too low, and came within a quarter of the measured ordering temperature for 7 of 9 in our first test but only 1 of 11 in a second, where it gave 0.1 to 2 times the measured one, and it was far too high for a ferromagnetic iodide."}, "notes": ["The couplings are from the energies of collinear orders, with the relaxed crystal held. 65 runs were made, in cells of up to 80 atoms. The k-meshes have 24 to 45 points.", "The Curie–Weiss temperature is much rougher than an ordering temperature, and can have the wrong sign where couplings compete.", "With a U the couplings and magnons may still be too strong. Classical spins order too low, which can hide that in the temperature.", "An element's sites are numbered as they come in the structure.", "The remaining notes are on the crystal's structure and ground state.", "Nearly all the compounds of Am from which the hull is built are copies of like elements' compounds, so a missing competing phase is likelier than usual.", "A partly filled 5f shell has several states in r²SCAN, and a calculation can end in one that is up to 0.1 eV per atom above the lowest, with another gap and another ranking of the magnetic orders. An order of the 5f electrons can distort a crystal far more here than it really does: in our tests it strained a cubic one by 3.5%. In our tests against measurement, r²SCAN bound trivalent americium too weakly, by about 0.8 eV for each Am atom, and tetravalent by 0.4. So it can make americium divalent where it really isn't.", "The ground state's moments on americium are the spins alone, without the orbital moments that spin–orbit coupling brings. In trivalent americium, the usual kind, the orbital moment cancels the spin, so americium may really have no moment.", "r²SCAN puts the filled 5f levels of americium too high and the empty ones too low, so the real gap may be much wider than r²SCAN's, as it was by 1.5 to 2 eV in our tests of three dioxides.", "With spin–orbit coupling a gap in r²SCAN+U is usually too narrow, so it needn't be nearer the real one than the gap without.", "r²SCAN+U can choose the wrong magnetic order, or give one to a crystal that really has none."], "caution": "The crystal's structure or ground state is in some doubt; see the notes after the results.", "values": {"neel_temperature_K": null}, "structure": {"cell": {"a": 7.668, "b": 9.44, "c": 6.141, "beta": 113.95}, "sites": [["Fe", "2a", 0, 0, 0], ["Fe", "4c", 0.2202, 0.3306, 0.5357], ["Am", "2a", 0, 0.5831, 0], ["B", "2b", 0, 0.0503, 0.5], ["B", "2b", 0, 0.6059, 0.5], ["B", "4c", 0.2214, 0.2793, 0.0531], ["O", "2b", 0, 0.1963, 0.5], ["O", "2b", 0, 0.4605, 0.5], ["O", "4c", 0.0707, 0.9783, 0.3574], ["O", "4c", 0.0989, 0.6737, 0.3901], ["O", "4c", 0.1705, 0.3644, 0.1975], ["O", "4c", 0.1939, 0.8355, 0.0883], ["O", "4c", 0.2076, 0.1338, 0.0468]], "relaxed_in": "r²SCAN+U (U = 2.5 eV on Fe)", "starting_structure": "a guess, made by putting other elements into another crystal's structure, with its cell estimated from like compounds, by learned potentials and a fit to DFT's volumes"}, "ground_state": {"method": "r²SCAN+U", "program": "dft", "energy_above_hull_meV_per_atom": 15, "magnetic_order": "antiferromagnetic"}, "notes_on_the_results": {"notes": ["Because of the f moments of Am, none of the figures below is given as a value.", "They are fitted to E = −Σ J e·e over pairs of unit vectors, so a positive J favours parallel spins. There are 37 couplings, out to 7.5 Å, which take in those of longer bonds. Of the couplings, 3 are too small to tell from none, and taken as none. The fit misses the energies by 0.02 meV per spin, where those energies span 25 meV per spin. The spins are Fe2 5.0, Fe1 5.0 and Am 6.0 μB, by the orders' net moments. Spin–orbit coupling is left out, and the functional describes the f moments of Am badly, so what follows may be far from the truth.", "The chief couplings in meV, each with the first atom's number of such neighbours and how their spins lie: Fe2–Fe1 −4.6 (1 at 3.21 Å, opposed), −0.38 (1 at 4.35 Å, opposed), −0.9 (1 at 4.87 Å, parallel), −1.7 (1 at 4.96 Å, parallel), −0.22 (1 at 5.40 Å, parallel), −0.31 (1 at 6.31 Å, parallel), −0.09 (1 at 7.01 Å, opposed), −0.06 (1 at 7.35 Å, opposed), +0.05 (1 at 7.40 Å, parallel); Fe2–Fe2 −9.4 (1 at 3.22 Å, opposed), −0.34 (1 at 4.49 Å, opposed), −0.7 (2 at 4.78 Å, parallel), −0.32 (1 at 5.57 Å, parallel), −0.23 (1 at 6.05 Å, parallel), −2.0 (2 at 6.08 Å, opposed), −1.1 (2 at 6.08 Å, opposed), −0.9 (2 at 6.14 Å, opposed), −0.07 (2 at 7.27 Å, opposed), −0.12 (2 at 7.45 Å, parallel); Fe2–Am −4.4 (1 at 3.64 Å, opposed), −1.4 (1 at 3.85 Å, opposed), −0.9 (1 at 4.54 Å, parallel), −0.5 (1 at 5.16 Å, parallel), −0.17 (1 at 5.66 Å, parallel), −0.10 (1 at 5.98 Å, parallel); Fe1–Am −3.1 (2 at 3.91 Å, opposed), +0.19 (1 at 3.94 Å, parallel), −0.28 (1 at 5.50 Å, parallel), −0.05 (2 at 5.82 Å, parallel); Fe1–Fe1 −1.7 (4 at 6.08 Å, opposed), −0.9 (2 at 6.14 Å, opposed), −0.04 (4 at 7.45 Å, parallel); Am–Am +0.21 (4 at 6.08 Å, opposed), +0.10 (2 at 6.14 Å, opposed).", "All of one atom's couplings add up to: Fe2 +22.0, Fe1 +18.7, Am +13.4 meV. In such a sum each counts as positive where it favours this order. In the model, parallel spins lie 25 meV per spin above this order, with the structure held.", "In the model this order is stable against every small turn, so no spiral, canting or other order lies lower.", "In a classical Monte Carlo (UppASD) it orders at 46 K, against 76 K in mean field. The Curie–Weiss temperature is −116 K for these classical spins.", "Magnons, by UppASD's linear spin-wave theory without anisotropy: their band is 9.5 meV wide, and long waves travel at 2.8 km/s in the fastest direction and 1.5 in the slowest.", "With the same couplings, quantum spins that all had one S would have mean-field and Curie–Weiss temperatures (S + 1)/S times as large as these classical ones. But the model's moments differ in size, and if the real spins do too, no such factor holds.", "The remaining notes are on the crystal's structure and ground state.", "The crystal's relaxation began in space group R32 with 20 atoms in the primitive cell, and didn't keep that symmetry.", "The ground state's band edges weren't searched for again with spin–orbit coupling, so its gap with that may be too wide."]}, "run_times": {"this_property": ["r²SCAN+U single point, 65 runs (spin-polarised): from 28 s (40 atoms, 45 k-points) to 15 min (80 atoms, 24 k-points) on 16 vCPUs, summing to 5.3 h.", "UppASD, classical Heisenberg Monte Carlo temperature scan with the model's ground state and spin waves (8 spins and 120 couplings per cell, supercells of some thousands of spins): 26 s on 16 vCPUs (AMD EPYC).", "Together these used 86 vCPU-hours."]}}